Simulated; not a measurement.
{"formula": "SrCa5Se6", "space_group": "C2/m", "property": "electronic permittivity and Born charges", "method": {"name": "HSE06 perturbation theory, with the ions held, on the structure from r²SCAN+rVV10", "program": "dft", "known_error": "In our tests of HSE06 on 19 crystals without moments, the electronic permittivity was typically 2% from the measured one, and at worst 35% too low."}, "notes": ["The indices and the reflectance, at normal incidence, hold well below the gap and above the vibrations, and the polarisability is by Clausius and Mossotti's relation.", "Tensors have x along a and y in the plane of a and b, and a Born tensor is that of the atom at its site's listed position, with a row for each direction of the field. An element's sites are numbered in the structure's order.", "The structure's stability wasn't tested in HSE06.", "The remaining notes are on the crystal's structure and ground state.", "The gap in r²SCAN+rVV10 is typically 20 to 30% too narrow, by our tests."], "caution": "Some of these results are doubtful; see the notes after them.", "values": {"electronic_permittivity": 4.94, "refractive_index": 2.22, "principal_refractive_indices": [2.223, 2.223, 2.223], "birefringence": 0.0, "reflectance_below_the_gap": 0.144, "electronic_polarisability_Å3_per_formula_unit": 43.2, "electronic_permittivity_tensor": [[4.94, 0, 0], [0, 4.94, 0], [0, 0, 4.94]], "born_charges_e": [{"site": "Sr", "mean": 2.35, "tensor": [[2.35, 0, 0], [0, 2.36, 0], [0, 0, 2.33]]}, {"site": "Ca1", "mean": 2.31, "tensor": [[2.28, 0, -0.03], [0, 2.37, 0], [-0.03, 0, 2.28]]}, {"site": "Ca2", "mean": 2.32, "tensor": [[2.3, 0, 0], [0, 2.29, 0], [0, 0, 2.38]]}, {"site": "Ca3", "mean": 2.31, "tensor": [[2.35, 0, 0.02], [0, 2.3, 0], [0.01, 0, 2.28]]}, {"site": "Se1", "mean": -2.32, "tensor": [[-2.31, 0, -0.02], [0, -2.33, 0], [-0.02, 0, -2.33]]}, {"site": "Se2", "mean": -2.32, "tensor": [[-2.32, 0, 0.01], [0.01, -2.32, 0.02], [0.01, 0.02, -2.32]]}]}, "structure": {"cell": {"a": 7.308, "b": 12.658, "c": 7.307, "beta": 109.48}, "sites": [["Sr", "2a", 0, 0, 0], ["Ca", "2d", 0, 0.5, 0.5], ["Ca", "4g", 0, 0.333, 0], ["Ca", "4h", 0, 0.1658, 0.5], ["Se", "4i", 0.256, 0, 0.7452], ["Se", "8j", 0.2447, 0.3295, 0.7458]], "relaxed_in": "r²SCAN+rVV10", "starting_structure": "a calculated one from the Alexandria database"}, "ground_state": {"method": "r²SCAN+rVV10", "program": "dft", "energy_above_hull_meV_per_atom": 8, "magnetic_order": "none"}, "notes_on_the_results": {"notes": ["Those differ slightly, which adds to the error of any difference between the runs, and can by itself fail a check.", "The field's first k-mesh was too coarse, so HSE06's response is from a finer one."]}, "run_times": {"this_property": ["HSE06 single point (12 atoms, 8 k-points): 11 s on 16 vCPUs (AMD EPYC).", "HSE06 DFPT permittivity and Born charges with their ground state (12 atoms, 8 k-points): 4.9 min on 16 vCPUs (AMD EPYC).", "r²SCAN DFPT permittivity and Born charges with their ground state (12 atoms, 8 k-points): 2.4 min on 4 vCPUs (Intel Xeon).", "r²SCAN DFPT permittivity and Born charges with their ground state (12 atoms, 36 k-points, further k-points of its own for the field's response): 31 s on 16 vCPUs (AMD EPYC).", "HSE06 DFPT permittivity and Born charges with their ground state (12 atoms, 36 k-points, further k-points of its own for the field's response): 3.7 min on 32 vCPUs (Intel Xeon).", "Together these used 3.6 vCPU-hours."]}}